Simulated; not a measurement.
{"formula": "W6MoCr", "space_group": "Cmmm", "property": "Bader charges", "method": {"name": "r²SCAN, with Bader's analysis of the density", "program": "our DFT code", "known_error": "In our tests on over 100 crystals, our DFT code's and VASP's mean charges of an element differed by 0.01 e in the median, and by about 0.3 e at most, in perchlorates, where our DFT code's match a calculation with all the electrons."}, "notes": ["Sites are numbered by element in the order of the structure's list, and are given only where an element's atoms differ by 0.05 e or more.", "A Bader charge is not an oxidation state: in a salt it's usually smaller, and in an alloy it also counts how the atoms share the space.", "Our own script averages the atoms' charges, and gives any maximum of the density on a bond between two like atoms of a non-metal or metalloid to those atoms.", "Electrons between the atoms, as in an electride, count as an atom's unless the density has a maximum there.", "The values leave out spin–orbit coupling.", "The remaining notes are on the crystal's structure and ground state.", "r²SCAN puts the magnetic metals Cr, Fe and Co too low in energy beside many of their compounds, so one that has been made can seem unstable, most of all where that element is among its competing phases."], "caution": "The crystal's structure or ground state is in some doubt; see the notes after the results.", "structure": {"cell": {"a": 6.266, "b": 8.87, "c": 4.431}, "sites": [["W", "4e", 0.25, 0.25, 0], ["W", "4h", 0.2538, 0, 0.5], ["W", "4j", 0, 0.2513, 0.5], ["Mo", "2a", 0, 0, 0], ["Cr", "2b", 0.5, 0, 0]], "relaxed_in": "r²SCAN", "starting_structure": "a calculated one from the Alexandria database"}, "values": {"mean_charges_e": {"W": -0.08, "Mo": 0.08, "Cr": 0.4}, "charges_of_unlike_sites_e": {"W1": -0.06, "W2": -0.06, "W3": -0.11}, "mean_basin_volumes_Å3": {"W": 16.2, "Mo": 14.8, "Cr": 11.2}}, "ground_state": {"method": "r²SCAN", "program": "our DFT code", "energy_above_hull_meV_per_atom": 72, "magnetic_order": "ferromagnetic", "kind_of_order_is_decided_in_this_method": false}, "notes_on_the_results": {"notes": ["The remaining notes are on the crystal's structure and ground state.", "The magnetic order is undecided, since the lowest states are too close to rank with confidence. DFT often gives a metal weak moments that the real one lacks, so this one's may not be real."]}, "run_times": {"this_property": ["Our DFT code, r²SCAN single point with Bader charges (8 atoms, 720 k-points, spin-polarised): 37 s on 16 vCPUs (AMD EPYC)."]}}